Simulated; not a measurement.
{"formula": "Ga2TeSe2", "space_group": "I4_1md", "property": "Seebeck coefficient against doping and temperature", "of": {"carriers": "electrons"}, "method": {"name": "Boltzmann equation at a constant relaxation time, on HSE06's bands with spin–orbit coupling, as our own script fitted them to its levels and r²SCAN's", "program": "The DFT code and BoltzTraP2 26.3.1"}, "notes": ["BoltzTraP2 interpolated the bands from 153 k-points that symmetry leaves distinct, and misses further points near the edges by about 1 meV.", "Each mass is that of one parabolic band with as many electrons and the same conductivity or Seebeck coefficient.", "The values without an axis are for grains of all orientations side by side.", "While one sign of carrier conducts, the coefficient depends on how the relaxation time changes with energy, and not on its length. The second set of values has scattering in proportion to the density of states, which in doped crystals missed measurements by more, nearly always falling short, and sometimes had the wrong sign.", "Doping only moves the Fermi level in the static crystal's bands, which is crude at 10²¹ per cm³. Phonon drag and polarons are left out, and whether the crystal can be so doped or so heated isn't calculated.", "The remaining notes are on the crystal's structure and ground state.", "The gap in r²SCAN+rVV10 is typically 20 to 30% too narrow, by our tests.", "With spin–orbit coupling a gap in r²SCAN+rVV10 is usually too narrow, so it needn't be nearer the real one than the gap without."], "caution": "Some of these results are doubtful; see the notes after them.", "structure": {"cell": {"a": 7.279, "c": 10.672}, "sites": [["Ga", "8b", 0, 0.2252, 0], ["Te", "4a", 0, 0, 0.5994], ["Se", "8b", 0, 0.2497, 0.2256]], "relaxed_in": "r²SCAN+rVV10", "starting_structure": "a calculated one from the Materials Project"}, "values": {"net_doping_per_cm3": [1e+18, 1e+19, 1e+20, 1e+21], "seebeck_coefficient_microvolt_per_K": {"300 K": [-491, -296, -129, -42], "600 K": [-600, -403, -217, -77], "900 K": [-662, -464, -271, -104]}, "seebeck_coefficient_with_scattering_by_density_of_states_microvolt_per_K": {"300 K": [-431, -237, -71, -2], "600 K": [-522, -325, -140, -16], "900 K": [-580, -383, -191, -38]}, "seebeck_coefficient_by_axis_microvolt_per_K": {"a": {"300 K": [-489, -294, -126, -43], "600 K": [-597, -400, -215, -80], "900 K": [-661, -464, -271, -108]}, "c": {"300 K": [-494, -300, -135, -41], "600 K": [-605, -408, -222, -72], "900 K": [-663, -465, -271, -96]}}, "conductivity_over_relaxation_time_1e18_per_ohm_m_s": {"300 K": [0.071, 0.71, 6.8, 49], "600 K": [0.063, 0.63, 6.0, 44], "900 K": [0.053, 0.53, 5.1, 39]}, "conductivity_over_relaxation_time_by_axis_1e18_per_ohm_m_s": {"a": {"300 K": [0.073, 0.73, 6.8, 47], "600 K": [0.063, 0.63, 6.0, 43], "900 K": [0.053, 0.53, 5.1, 38]}, "c": {"300 K": [0.068, 0.68, 6.6, 52], "600 K": [0.063, 0.62, 6.1, 46], "900 K": [0.054, 0.53, 5.2, 39]}}, "fermi_level_above_the_conduction_band_bottom_eV": {"300 K": [-0.08, -0.02, 0.07, 0.26], "600 K": [-0.23, -0.11, 0.03, 0.24], "900 K": [-0.4, -0.22, -0.03, 0.21]}, "conductivity_mass_in_electron_masses": {"300 K": [0.39, 0.4, 0.42, 0.58], "600 K": [0.45, 0.45, 0.47, 0.64], "900 K": [0.53, 0.53, 0.55, 0.73]}, "seebeck_mass_in_electron_masses": {"300 K": [0.98, 0.98, 1.1, 1.4], "600 K": [1.1, 1.1, 1.2, 1.3], "900 K": [1.2, 1.2, 1.3, 1.3]}, "highest_power_factor_over_relaxation_time_1e10_W_per_m_K2_s": {"300 K": 12, "600 K": 35, "900 K": 51}, "doping_at_that_power_factor_per_cm3": {"300 K": 3e+20, "600 K": 3e+20, "900 K": 4e+20}, "seebeck_coefficient_at_that_power_factor_microvolt_per_K": {"300 K": -82, "600 K": -136, "900 K": -164}, "with_a_coefficient_of_at_least_100_microvolt_per_K": {"highest_power_factor_over_relaxation_time_1e10_W_per_m_K2_s": {"300 K": 12}, "doping_at_that_power_factor_per_cm3": {"300 K": 2e+20}, "seebeck_coefficient_at_that_power_factor_microvolt_per_K": {"300 K": -100}}, "gap_of_these_bands_eV": 2.33}, "ground_state": {"method": "r²SCAN+rVV10", "program": "dft", "energy_above_hull_meV_per_atom": 0, "magnetic_order": "none"}, "notes_on_the_results": {"notes": ["The bands are r²SCAN's, corrected by a fit to HSE06's own levels at 35 k-points. Near the edges the fit misses a point that is left out of it by about 6 meV, on average.", "The bands have a gap of 2.33 eV, against a gap of 1.88 eV in r²SCAN with spin–orbit coupling.", "Within 0.3 eV of their bottom, the conduction bands have minima at the zone-boundary point k = (0.5, 0, 0.5) (4 valleys), at Γ (one valley, 0.10 eV higher), at Γ (one valley, 0.17 eV higher) and at Γ (one valley, 0.28 eV higher). Here k is in the reciprocal axes of the conventional cell. Valleys with a barrier of under 15 meV between them count as one.", "The highest power factor is sought among the dopings of 10¹⁷ to 10²¹ per cm³ that give the coefficient the carriers' own sign, and leave the Fermi level within 0.5 eV of the gap. At 300 K its coefficient is under 100 μV/K in size, so the carriers' own conduction of heat would leave a poor thermoelectric."], "on_the_method": {"known_error": "In our only tests with gaps over 1 eV in r²SCAN, on three oxides and TiCoSb, whose gaps reach 2.2 eV, it fell short of all 14 measured coefficients, typically by a third."}}, "run_times": {"this_property": ["r²SCAN single point, 2 runs (10 atoms): 11 s (75 k-points) and 16 s (5×5×5 k-mesh) on 4 vCPUs (Intel Xeon 6975P-C).", "r²SCAN single point with band energies, 2 runs (10 atoms, 75 k-points): 20 s (bands at 18 k-points) and 23 s (bands at 43 k-points) on 4 vCPUs (Intel Xeon 6975P-C).", "r²SCAN+SOC single point with band energies, 5 runs (10 atoms, 75 k-points): from 16 s (bands at 4 k-points) to 61 s (bands at 87 k-points) on 16 vCPUs (AMD EPYC), summing to 3.0 min.", "Gaussian-process model of a hybrid's correction to the bands, 3 runs: 2 s each on 4 vCPUs (AMD EPYC), summing to 6 s.", "HSE06+SOC single point with band energies, 2 runs (10 atoms, 16 k-points, light settings): 5.3 min (bands at 12 k-points) and 7.8 min (bands at 18 k-points) on 16 vCPUs (AMD EPYC).", "BoltzTraP2, band interpolation and Boltzmann transport (10 atoms, 14 bands, 153 irreducible k-points): 6 s on 4 vCPUs (AMD EPYC).", "BoltzTraP2, band interpolation and search for valleys (10 atoms, 14 bands, 153 irreducible k-points): 3 s on 4 vCPUs (AMD EPYC).", "Together these used 4.4 vCPU-hours."]}}